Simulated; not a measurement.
{"material": "amorphous Ta₅₀Ti₅₀ oxide", "family": "optical oxide films and glasses", "design": {"base": "Ta", "second": "Ti", "second_percent": 50, "third": null, "third_percent": 0, "fourth": null, "fourth_percent": 0}, "nominal_atomic_percent": {"O": 69.23, "Ta": 15.38, "Ti": 15.38}, "method": "One cell of this glass, which learned potentials quenched from the melt and DFT then relaxed. One cell's values scatter about the glass's. Springs kept the hot anions from pairing. So fast a quench leaves more disorder than a real glass has, and the composition may really crystallise or unmix. VASP then calculated the cells in r²SCAN+rVV10 at one k-point, without spin. A cell counts as relaxed if no force is over 0.15 eV/Å. A learned potential proposes how the ions follow a strain or a field, and directions in which it slides are pinned. That can leave one cell's modulus a fifth too high. The moduli are Voigt's averages, an upper bound. Neighbours are counted within 1.32 times the cation's usual distance to its three nearest anions, and their means are over the cations. The mean bond length averages each kind of bond's median. The formation energy is from the elements' crystals and molecules, whose runs had their own cutoff and k-meshes, with no correction. The electrons' responses are plain r²SCAN's. The spectrum is of independent electrons on a finer mesh, with the empty bands raised by HSE06's shift. Tauc's line is fitted where α is 30,000 to 200,000 per cm, and no gap is given where it ends well below the cells' lowest transitions. The index is at 633 nm, from ε∞ in a finite field, with that spectrum's dispersion.", "check_against_measurements": {"summary": "Against measurements on dense films and bulk glasses of oxides and oxynitrides, this method's mean error, and its root-mean-square error in a change, were: density 1% low and 5% (45 cases); Young's modulus 18% low and 21% (29 cases); index 1% high and 3% (34 cases); dielectric constant κ 3% low and 37% (76 cases); Tauc gap 13% low and 23% (31 cases, and 1 with no value). Over amorphous materials of all sorts, they were 1% high and 2% for 50 bond lengths, and 1% high and 13% for 53 coordination numbers. No formation energy or thermal conductivity was compared.", "properties": {"density": {"bar": "met", "least_change_taken_as_resolved": "12%"}, "Young's modulus": {"bar": "missed, with an error in a change of 21% (23% among films), against a bar of 11% and 64% for predicting no change", "least_change_taken_as_resolved": "26%"}, "refractive index": {"bar": "missed, with an error in a change of 4.1% among films, against a bar of 3.5% and 19% for predicting no change", "least_change_taken_as_resolved": "7%"}, "dielectric constant κ": {"bar": "missed, with an error in a change of 37% (45% among films), against a bar of 15% and 90% for predicting no change", "least_change_taken_as_resolved": "57%"}, "Tauc gap": {"bar": "missed, with an error in a change of 23%, against a bar of 9% and 39% for predicting no change", "least_change_taken_as_resolved": "26%"}, "mean bond length": {"bar": "missed, with an error in a change of 2.7% among films, against a bar of 2% and 22% for predicting no change", "least_change_taken_as_resolved": "4%"}, "mean coordination number": {"bar": "missed, with an error in a change of 13% (15% among films), against a bar of 10% and 69% for predicting no change", "least_change_taken_as_resolved": "17%"}}}, "atoms_in_the_cell": {"O": 72, "Ta": 16, "Ti": 16}, "density_g_per_cm3": 6.385, "youngs_modulus_gpa": 108.851, "mean_coordination": 5.844, "mean_bond_length_angstrom": 1.964, "formation_energy_ev_per_atom": -3.157, "static_dielectric_constant": 24.673, "refractive_index": 2.319, "tauc_gap_ev": 4.092, "bulk_modulus_gpa": 89.665, "shear_modulus_gpa": 41.941, "electronic_dielectric_constant": 5.096, "hse06_gap_between_levels_at_gamma_ev": 4.171, "failures": [], "structure_from_the_learned_potential": {"cubic_cell_side_angstrom": 10.818, "positions_angstrom": {"O": [[2.28, 2.752, 2.025], [8.35, 0.094, 9.206], [4.743, 9.653, 10.343], [2.47, 3.827, 4.552], [6.072, 4.924, 4.862], [0.679, 3.728, 10.787], [4.055, 0.728, 2.806], [10.818, 10.355, 5.272], [3.46, 4.295, 10.674], [10.448, 1.791, 1.735], [8.304, 3.402, 4.045], [4.894, 5.202, 7.332], [2.587, 5.52, 8.593], [6.361, 3.969, 1.244], [8.379, 9.162, 4.258], [2.438, 0.355, 0.613], [1.778, 6.374, 0.366], [6.503, 8.244, 9.273], [9.33, 8.638, 9.961], [0.071, 4.786, 7.559], [9.836, 6.675, 1.239], [8.769, 6.476, 8.5], [5.844, 7.811, 4.247], [5.341, 8.134, 6.776], [0.87, 1.65, 7.072], [9.715, 5.932, 4.789], [9.267, 1.093, 6.949], [6.887, 6.371, 0.332], [1.073, 5.274, 2.516], [4.853, 9.271, 1.867], [0.9, 8.976, 0.91], [9.476, 1.019, 3.959], [2.066, 1.246, 4.867], [6.974, 2.277, 8.798], [3.851, 2.221, 8.722], [8.615, 4.26, 10.166], [5.604, 4.267, 9.719], [2.829, 10.408, 6.596], [5.17, 6.903, 1.848], [9.196, 3.861, 1.664], [2.623, 3.494, 7.085], [9.632, 10.17, 1.773], [10.52, 9.814, 8.013], [5.301, 1.527, 0.282], [7.01, 1.734, 6.002], [8.217, 4.345, 6.707], [3.72, 4.935, 2.226], [4.809, 2.806, 3.859], [1.061, 7.776, 8.931], [9.922, 7.769, 6.679], [3.333, 8.517, 8.541], [1.52, 8.507, 6.028], [10.512, 0.708, 10.414], [0.06, 8.163, 3.574], [7.84, 5.807, 2.949], [4.415, 6.815, 10.318], [7.291, 9.325, 0.794], [1.796, 0.202, 8.691], [1.38, 5.906, 5.345], [1.125, 10.55, 3.016], [5.95, 10.3, 4.969], [2.488, 7.343, 2.808], [9.9, 2.622, 8.891], [3.458, 9.35, 4.113], [10.751, 3.21, 5.24], [5.662, 10.782, 7.938], [4.351, 1.561, 6.037], [3.873, 6.529, 4.758], [6.972, 1.318, 3.055], [7.791, 9.445, 7.063], [7.35, 6.821, 5.886], [8.081, 1.841, 0.625]], "Ta": [[8.621, 2.185, 2.666], [5.863, 8.18, 0.366], [5.823, 1.344, 4.638], [5.066, 5.265, 0.724], [1.952, 10.111, 4.824], [9.147, 4.687, 8.253], [5.428, 6.35, 5.917], [2.916, 1.494, 7.216], [2.603, 5.516, 3.708], [9.876, 2.757, 0.013], [0.746, 7.334, 1.705], [7.99, 5.137, 4.794], [4.228, 0.142, 1.004], [3.938, 4.164, 8.654], [1.607, 9.237, 7.863], [7.342, 0.807, 7.725]], "Ti": [[2.594, 6.974, 9.593], [8.964, 8.354, 8.109], [6.564, 2.726, 10.59], [8.784, 10.045, 10.812], [10.635, 0.81, 8.485], [10.434, 1.429, 5.595], [3.125, 2.258, 3.572], [5.188, 9.074, 8.393], [8.363, 5.561, 1.267], [1.119, 4.197, 6.15], [0.695, 0.107, 1.304], [4.367, 8.024, 3.237], [0.018, 7.242, 5.269], [6.969, 8.849, 5.403], [9.85, 9.893, 3.608], [1.983, 4.275, 1.083]]}}, "structure_relaxed_by_dft": {"cubic_cell_side_angstrom": 10.777, "positions_angstrom": {"O": [[2.276, 2.748, 2.078], [8.408, 0.14, 9.124], [4.723, 9.654, 10.306], [2.501, 3.806, 4.594], [6.025, 4.89, 4.848], [0.697, 3.727, 10.74], [4.075, 0.725, 2.853], [10.741, 10.241, 5.252], [3.47, 4.255, 10.641], [10.451, 1.765, 1.744], [8.23, 3.356, 4.025], [4.901, 5.189, 7.331], [2.575, 5.514, 8.573], [6.412, 3.994, 1.257], [8.342, 9.077, 4.213], [2.467, 0.385, 0.623], [1.793, 6.318, 0.395], [6.501, 8.255, 9.225], [9.272, 8.622, 9.938], [0.03, 4.782, 7.532], [9.801, 6.612, 1.208], [8.696, 6.427, 8.489], [5.842, 7.751, 4.236], [5.319, 8.138, 6.741], [0.854, 1.728, 7.076], [9.692, 5.855, 4.813], [9.25, 1.106, 6.867], [6.882, 6.382, 0.328], [1.061, 5.239, 2.538], [4.822, 9.238, 1.864], [0.912, 8.924, 0.878], [9.442, 0.983, 3.944], [1.883, 1.225, 4.846], [6.982, 2.255, 8.745], [3.912, 2.192, 8.641], [8.52, 4.195, 10.162], [5.614, 4.261, 9.7], [2.785, 10.372, 6.563], [5.167, 6.885, 1.855], [9.188, 3.821, 1.674], [2.614, 3.499, 7.108], [9.602, 10.124, 1.74], [10.476, 9.781, 7.973], [5.323, 1.567, 0.302], [6.918, 1.763, 5.965], [8.158, 4.293, 6.684], [3.711, 4.934, 2.227], [4.82, 2.851, 3.749], [1.037, 7.753, 8.937], [9.843, 7.756, 6.668], [3.316, 8.488, 8.513], [1.519, 8.435, 6.019], [10.51, 0.726, 10.371], [0.059, 8.09, 3.555], [7.823, 5.788, 2.948], [4.413, 6.804, 10.281], [7.241, 9.352, 0.792], [1.785, 0.227, 8.652], [1.378, 5.87, 5.358], [1.119, 10.465, 2.992], [5.935, 10.268, 4.917], [2.481, 7.313, 2.805], [9.844, 2.633, 8.858], [3.464, 9.32, 4.123], [10.715, 3.203, 5.163], [5.622, 10.776, 7.878], [4.202, 1.568, 5.829], [3.855, 6.533, 4.742], [6.945, 1.263, 2.995], [7.753, 9.453, 7.026], [7.336, 6.783, 5.886], [8.087, 1.78, 0.609]], "Ta": [[8.596, 2.144, 2.644], [5.839, 8.165, 0.372], [5.776, 1.362, 4.551], [5.07, 5.241, 0.741], [1.915, 10.035, 4.802], [9.07, 4.626, 8.238], [5.419, 6.337, 5.898], [2.885, 1.492, 7.194], [2.584, 5.492, 3.73], [9.869, 2.735, 0.037], [0.728, 7.291, 1.711], [7.948, 5.091, 4.774], [4.255, 0.173, 1.021], [3.929, 4.155, 8.621], [1.585, 9.202, 7.841], [7.344, 0.789, 7.62]], "Ti": [[2.577, 6.958, 9.582], [8.869, 8.303, 8.119], [6.599, 2.746, 10.506], [8.734, 10.06, 10.772], [10.554, 0.82, 8.442], [10.475, 1.415, 5.517], [3.121, 2.254, 3.621], [5.158, 9.073, 8.348], [8.31, 5.513, 1.257], [1.087, 4.164, 6.157], [0.724, 0.083, 1.278], [4.339, 7.991, 3.241], [10.771, 7.199, 5.282], [6.924, 8.835, 5.367], [9.798, 9.834, 3.584], [1.996, 4.261, 1.098]]}}, "run_times": ["melt and quench on the learned potential PET-MAD-S 1.6 (with VASP's single points, to correct its pressure), 6 runs (104 atoms): 6,145 to 13,523 s each on 4 vCPUs (AMD EPYC, Intel Xeon).", "r²SCAN+rVV10 relaxation in VASP, 6 runs (104 atoms): 389 to 1,307 s each on 16 vCPUs (AMD EPYC, Intel Xeon).", "r²SCAN response to a field in VASP, 4 runs (104 atoms): 1,064 to 2,520 s each on 16 vCPUs (AMD EPYC).", "r²SCAN+rVV10 force constants in VASP, 4 runs (104 atoms): 626 to 996 s each on 16 vCPUs (AMD EPYC).", "r²SCAN+rVV10 elastic constants in VASP, 5 runs (104 atoms): 950 to 1,545 s each on 16 vCPUs (AMD EPYC).", "HSE06 levels in VASP, 4 runs (104 atoms): 251 to 397 s each on 16 vCPUs (AMD EPYC).", "r²SCAN optical spectrum in VASP, 4 runs (104 atoms): 522 to 839 s each on 16 vCPUs (AMD EPYC, Intel Xeon).", "r²SCAN+rVV10 elastic constants in VASP, with no result: 1,090 s on 16 vCPUs (AMD EPYC)."]}